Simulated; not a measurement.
{"formula": "MnInAlSe4", "space_group": "I-4", "property": "band gap and magnetic moments under pressure", "method": {"name": "r²SCAN+rVV10, from cells of slightly less and more volume with the shape and atoms relaxed, at 0 K", "program": "dft", "known_error": "In our tests of r²SCAN on nine mostly stiff crystals without moments, the gap's dE/d ln V was on average 1.0 eV from the measured one and its dE/dP 7 meV per GPa, though a soft crystal's error per GPa can be many times that, and those tests say nothing of a magnet's slopes."}, "notes": ["The remaining notes are on the crystal's structure and ground state.", "Without a U, the gap in r²SCAN+rVV10 of a compound with moments on an open d shell can be several times too narrow.", "r²SCAN+rVV10 can choose the wrong magnetic order, or give one to a crystal that really has none."], "caution": "Some of these results are doubtful; see the notes after them.", "structure": {"cell": {"a": 5.818, "c": 10.932}, "sites": [["Mn", "2a", 0, 0, 0], ["In", "2b", 0, 0, 0.5], ["Al", "2c", 0, 0.5, 0.25], ["Se", "8g", 0.2473, 0.2433, 0.1401]], "relaxed_in": "r²SCAN+rVV10", "starting_structure": "a calculated one, made by putting other elements into a structure from the Materials Project or the Crystallography Open Database and relaxing it with the learned potential PET-OMat"}, "values": {"gap_slope_with_pressure_meV_per_GPa": 24.1, "gap_slope_with_log_volume_eV": -0.88, "least_direct_gap_slope_with_log_volume_eV": -0.88, "log_moment_slope_with_log_volume": 0.05, "hydrostatic_bulk_modulus_GPa": 36.4}, "ground_state": {"method": "r²SCAN+rVV10", "program": "dft", "energy_above_hull_meV_per_atom": 0, "band_gap_eV": 1.93, "magnetic_order": "antiferromagnetic"}, "notes_on_the_results": {"notes": ["With 2% less and more volume (steps of 0.02 in ln V), and the shape and atoms relaxed, in the same magnetic order, the pressure changes by +0.76 and −0.69 GPa, which is a bulk modulus of 36.4 GPa. Each 1% of volume changes a by 0.41% and c by 0.19%.", "The r²SCAN+rVV10 gap changes by +15 meV when squeezed and by −20 meV when stretched, so dE/d ln V is −0.88 eV and dE/dP is 24.1 meV per GPa.", "The gap stays direct, so the least direct gap has nearly the same slope.", "The integral of the spin density's size, which is 0.71 μB per atom, changes by −0.10% when squeezed and by +0.10% when stretched, so d ln m/d ln V is 0.05.", "A slope of under 1 eV in the volume is within the method's error, so even its sign is unsure."]}, "run_times": {"this_property": ["r²SCAN+rVV10 relaxation in a fixed cell, 9 runs (14 atoms, 126 k-points, spin-polarised): from 88 s (1 step) to 3.3 min (4 steps) on 16 vCPUs (AMD EPYC), summing to 23 min.", "r²SCAN+rVV10 single point with band energies, 3 runs (14 atoms, 126 k-points, bands at 61 k-points, spin-polarised): 55 to 71 s each on 16 vCPUs (AMD EPYC), summing to 3.1 min.", "Together these used 7.0 vCPU-hours."]}}